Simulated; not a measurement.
{"title": "On bare Cr₂O₃(01-12), NbCl₅ converts the oxide: one Cr atom leaves with Cl ligands, and the rest of the reagent stays", "sort": "conversion", "process": "A model of a step in thermal atomic layer etching. Materials and reagents are varied systematically, so this pair needn't be a known or workable etch.", "surface": "bare Cr₂O₃(01-12). The reacting atom is one of the top Cr atoms, chosen for its low coordination. It starts with 5 O as neighbours.", "notation": "Each energy is that of its equation's right side less the left, so it's negative where energy is released. What isn't in square brackets is a gas.", "series": [{"series": "On oxides, NbCl₅ converts the oxide: a metal atom leaves with Cl ligands, and the rest of the reagent stays", "what_changes": "the surface", "here": "bare Cr₂O₃(01-12)"}, {"series": "On bare Cr₂O₃(01-12), a reagent converts the oxide: one Cr atom leaves with Cl ligands, and the rest of the reagent stays", "what_changes": "the reagent", "here": "NbCl₅"}], "method": {"slab": "The slab was cut from the crystal, at r²SCAN+rVV10's lattice, as a stoichiometric and nonpolar one whose ending the learned potential PET-MAD chose. Both its sides were relaxed in r²SCAN+rVV10 before its lowest atoms were held. Its ions start in high spin, in an antiferromagnetic order. The searches for lower electronic states keep that order, and no Hubbard U is used. For this record DFT relaxed all but the 40 held atoms of the slab's 150 (Cr₆₀O₉₀), in a periodic cell of 11.22 by 11.79 Å at 86° (1.32 nm²) that is 30 Å high.", "dft": "Plane-wave PAW DFT in our DFT code, with a cutoff of 570 eV (around which the plane waves fade out), the Γ point alone, Gaussian smearing of 0.02 eV and a dipole correction. Each gas is one molecule in a box, at the same cutoff. Structures were converged on r²SCAN+rVV10's own forces, to 0.03 eV/Å unless a doubt says otherwise, by our optimiser, in which a learned potential only chooses the next point. Each energy is then a single point with a search for lower electronic states, magnetic ones included. The values in HSE06-D3(BJ), rev-vdW-DF2, RPBE and ωB97M-V are such single points on r²SCAN+rVV10's structures, and not those methods' own minima or saddles. RPBE has no dispersion term, so can put a state that dispersion binds, as it does a large adsorbed molecule, far too high.", "search": "Each changed surface was searched with the potential PET-MAD-S 1.6, learned from r²SCAN without spin, with D3(BJ) added, in 432 relaxations from random starts, short hot dynamics, ligands placed anew and hops of anions. That potential was shown Ga in place of Cr. The lowest forms were then annealed and ranked again by a second learned potential, for further starts. Only forms in which every ligand is whole and bonded to some metal atom or the new centre, and no other metal atom has moved by over 1.6 Å, were counted. Those counts include a deeper search, from new starts and with more moves of anions, for the surface with 1 Nb in place of its Cr atom, and 2 Cl adsorbed. Molecules' shapes and spins were searched with the learned potential OrbMol-v2. DFT relaxed the lowest one or few of each, and its own lowest is given. A lower form may exist."}, "known_errors": ["This sort of step hasn't been checked against measurements on surfaces.", "A search with twice the effort and another seed led DFT to a form of one of the changed surfaces over 0.1 eV lower in 11 of 46 repeated cases (by up to 1.33 eV). Those repeats were made without any deeper search. On halides, slabs with 1.5 to 2.1 times the atoms changed 12 cases' energies by 0.076 eV on average (2.1% of their mean size), and by at most 0.22. VASP, on the same structures and where it found the same total moments, changed 26 cases' energies by 0.035 eV on average (1.3% of their mean size), and by at most 0.18. A finer k-mesh changed 24 cases' energies by 0.007 eV on average (0.2% of their mean size), and by at most 0.08.", "With two or more ligands on the atom, one search alone can miss a far lower form. ", "Molecules and crystals passed our check of the changes between like cases, against measured or tabulated enthalpies, which include the vibrations that these energies lack. r²SCAN+rVV10's mean errors, with their shares of the enthalpies' mean size, were 0.17 eV (5%) for 19 sublimations of halides, 0.10 eV (9%) for 13 gaseous dimers and adducts, 0.31 eV (33%) for 9 gas reactions that each exchange two to four F for Cl (half of it from InF₃ alone) and 0.33 eV (35%) for 4 reactions that form gaseous acetylacetonates. In the first two groups its values mostly lie above the enthalpies. On r²SCAN+rVV10's structures the four shares were 4, 8, 50 and 52% in HSE06-D3(BJ); 11, 10, 39 and 46% in rev-vdW-DF2; 43, 42, 41 and 53% in RPBE; 4, 5, 35 and 24% in ωB97M-V.", "Energies are electronic ones, extrapolated to no smearing, with no zero-point, thermal or entropy terms and no spin–orbit coupling. They hold for this slab and coverage, and the slab's size wasn't varied for this case.", "These are differences between minima. No barrier was calculated, nor any decomposition of the ligands, and each gas is the one written molecule, though some would condense or form larger ones.", "A conversion counts from the free reagent and the bare surface, so it includes the binding of all that stays. The merely adsorbed reagent may lie far lower, so a negative value doesn't show that the oxide is etched."], "values": [{"quantity": "energy of the conversion", "definition": "[the starting surface] + NbCl₅ → [the surface with 1 Nb in place of its Cr atom, and 2 Cl adsorbed] + CrCl₃", "eV": {"r²SCAN+rVV10": -1.19, "HSE06-D3(BJ)": -1.61, "rev-vdW-DF2": -1.1, "RPBE": -0.84, "ωB97M-V": -1.62}, "agreement": "The 4 methods with dispersion agree on the sign, and span 0.52 eV, or 44% of r²SCAN+rVV10's value. RPBE, without dispersion, has the same sign as r²SCAN+rVV10."}], "states": {"about": "All of these are r²SCAN+rVV10's, unless a key names another method. An atom's number is its place in the cell, and a bonded neighbour is any atom within about 1.3 times the sum of the covalent radii. Atoms' moments are Hirshfeld's. A slab's gap and edges are those of the whole thin slab at its k-points, surface states and underside included, so they aren't the material's own. Where a molecule has no bound empty level, its LUMO is a state of its box. The dipole is the whole cell's, and is positive where its positive end is on top. Numbers differ from state to state. Positions are those of the reacting atom, its ligands and their bonded neighbours, or of the atoms around a vacancy, with the vacuum along +z.", "each": [{"state": "the starting surface", "formula": "Cr₆₀O₉₀", "bonded_neighbours_Å": {"Cr60": "O133 1.88, O130 1.92, O131 1.94, O117 1.98, O127 2.04"}, "bonds_that_tie_it_to_the_surface_Å": {"Cr60": [1.88, 1.92, 1.94, 1.98, 2.04]}, "bader_charges_e": {"Cr60": 1.8}, "moments_muB": {"cell": 0.0, "Cr60": 2.66, "sizes on the other Cr": "2.56 to 2.66"}, "gap_eV": {"r²SCAN+rVV10": 1.7, "HSE06-D3(BJ)": 3.54}, "band_edges_from_the_vacuum_eV": {"r²SCAN+rVV10": {"highest_filled": -5.16, "lowest_empty": -3.45}, "HSE06-D3(BJ)": {"highest_filled": -6.39, "lowest_empty": -2.85}}, "dipole_e_Å": 0.0, "positions_Å": "Cr60 1.31 7.80 14.93; O117 2.99 8.68 14.37; O127 2.21 6.06 14.37; O130 0.54 7.76 13.18; O131 -0.12 6.57 15.38; O133 0.35 9.36 15.38"}, {"state": "NbCl₅", "formula": "NbCl₅", "bonded_neighbours_Å": {"Nb1": "Cl6 2.27, Cl4 2.27, Cl5 2.27, Cl2 2.32, Cl3 2.32"}, "bader_charges_e": {"Nb1": 2.41, "Cl6": -0.47}}, {"state": "the surface with 1 Nb in place of its Cr atom, and 2 Cl adsorbed", "formula": "Cr₅₉NbO₉₀Cl₂", "other_starts_relaxed_by_dft_lie_higher_by_eV": [0.0, 0.15, 0.7], "bonded_neighbours_Å": {"Nb150": "O132 1.83, O130 1.92, O116 2.03, O126 2.14, O129 2.28, Cl152 2.29"}, "bonds_that_tie_it_to_the_surface_Å": {"Nb150": [1.83, 1.92, 2.03, 2.14, 2.28]}, "ligands'_bonds_to_metal_atoms_Å": ["Cl: Cl151–Cr33 2.24", "Cl: Cl152–Nb150 2.29"], "bader_charges_e": {"Nb150": 2.74, "Cl151": -0.63, "Cl152": -0.55, "sum over the ligands": -1.18}, "moments_muB": {"cell": -3.0, "Nb150": 0.0, "sizes on the other Cr": "2.55 to 2.67"}, "gap_eV": {"r²SCAN+rVV10": 1.34, "HSE06-D3(BJ)": 2.89}, "band_edges_from_the_vacuum_eV": {"r²SCAN+rVV10": {"highest_filled": -5.82, "lowest_empty": -4.47}, "HSE06-D3(BJ)": {"highest_filled": -6.85, "lowest_empty": -3.96}}, "dipole_e_Å": -0.65, "positions_Å": "Cr33 0.55 11.35 15.11; O116 2.94 8.64 14.40; O126 2.21 6.07 14.40; O129 0.57 7.76 13.23; O130 -0.12 6.58 15.41; O132 0.39 9.33 15.42; Nb150 1.38 7.79 15.37; Cl151 0.02 11.93 17.21; Cl152 2.24 7.58 17.49"}, {"state": "CrCl₃", "formula": "CrCl₃", "bonded_neighbours_Å": {"Cr1": "Cl2 2.12, Cl3 2.12, Cl4 2.12"}, "bader_charges_e": {"Cr1": 1.52, "Cl2": -0.51, "Cl3": -0.51, "Cl4": -0.51}, "moments_muB": {"molecule": 3.0, "Cr1": 2.97}, "homo_lumo_gap_eV": {"r²SCAN+rVV10": 1.6, "HSE06-D3(BJ)": 3.29}, "positions_Å": "Cr1 7.63 8.34 7.61; Cl2 9.71 8.26 7.17; Cl3 6.33 7.13 6.43; Cl4 7.06 8.74 9.61"}]}, "run_times": ["r²SCAN+rVV10 relaxation in our DFT code, with the learned potential PET-MAD choosing the steps, 5 runs (150 to 152 atoms): 341 to 867 s each on 16 vCPUs (AMD EPYC, Intel Xeon).", "r²SCAN+rVV10 single point in our DFT code, with a search for lower electronic states, 5 runs (150 to 152 atoms): 132 to 301 s each on 16 vCPUs (AMD EPYC, Intel Xeon, Intel Xeon 6975P-C).", "search for low forms with the learned potential PET-MAD and D3(BJ), 4 runs (152 atoms): 2,215 to 4,220 s each on 16 vCPUs (AMD EPYC, Intel Xeon).", "search for low forms with the learned potential PET-MAD and D3(BJ) (150 atoms): 2,952 s on 32 vCPUs (AMD EPYC).", "rev-vdW-DF2 single point in our DFT code, with a search for lower electronic states, 2 runs (150 to 152 atoms): 69 to 132 s each on 16 vCPUs (AMD EPYC, Intel Xeon).", "RPBE single point in our DFT code, with a search for lower electronic states, 2 runs (150 to 152 atoms): 64 to 124 s each on 16 vCPUs (AMD EPYC, Intel Xeon 6975P-C).", "HSE06-D3(BJ) single point in our DFT code, with a search for lower electronic states (150 atoms): 34 s on one H200.", "ωB97M-V single point in our DFT code, with a search for lower electronic states (150 atoms): 69 s on one H200.", "search for a molecule's low forms with the learned potential OrbMol-v2, 2 runs (4 to 6 atoms): 14 to 24 s each on 8 vCPUs (AMD EPYC, Intel Xeon).", "r²SCAN+rVV10 relaxation of a molecule in our DFT code, with the learned potential OrbMol-v2 choosing the steps, 2 runs (4 to 6 atoms): 29 to 467 s each on 16 vCPUs (AMD EPYC, Intel Xeon).", "r²SCAN+rVV10 single point of a molecule in our DFT code, with a search for lower electronic states, 2 runs (4 to 6 atoms): 67 to 334 s each on 8 vCPUs (AMD EPYC, Intel Xeon).", "rev-vdW-DF2 single point of a molecule in our DFT code, with a search for lower electronic states, 2 runs (4 to 6 atoms): 40 to 49 s each on 8 vCPUs (AMD EPYC).", "RPBE single point of a molecule in our DFT code, with a search for lower electronic states, 2 runs (4 to 6 atoms): 18 to 21 s each on 8 vCPUs (AMD EPYC).", "HSE06-D3(BJ) single point of a molecule in our DFT code, with a search for lower electronic states (6 atoms): 12 s on one H200.", "ωB97M-V single point of a molecule in our DFT code, with a search for lower electronic states (6 atoms): 22 s on one H200.", "anneals by molecular dynamics, and relaxations with a learned potential, and not DFT (152 atoms): 100 s on one shared H100.", "HSE06-D3(BJ) single point in our DFT code, with a search for lower electronic states (152 atoms): 32 s on one H100.", "ωB97M-V single point in our DFT code, with a search for lower electronic states (152 atoms): 82 s on one H100.", "HSE06-D3(BJ) single point of a molecule in our DFT code, with a search for lower electronic states (4 atoms): 74 s on 16 vCPUs (Intel Xeon).", "ωB97M-V single point of a molecule in our DFT code, with a search for lower electronic states (4 atoms): 161 s on 16 vCPUs (Intel Xeon)."]}